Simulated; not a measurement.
{"material": "amorphous SiO₂/largely crystalline HfO₂ with an oxide layer of 50% Ce and 50% W", "family": "dipole layers between amorphous silica and largely crystalline hafnia", "design": {"dopant": "Ce", "codopant": "W", "share": 50}, "added_cations_1e14_per_cm2": {"Ce": 3.63, "W": 3.63}, "method": "Learned potentials made this structure. NEP89 quenched the two films, and PET-MAD relaxed them, and then, with every mass set to 25 u, melted the middle of the stack at 5000 K, held it at 3200 K for 4.5 ps, cooled it to 1400 K in 9 ps and then to 100 K, and relaxed it. r²SCAN at 500 eV (PAW, Γ point, dipole correction) then relaxed it for up to 12 steps, towards 0.12 eV/Å. Atoms tagged 0 stayed where the potentials put them, and those tagged 2 moved as one body. The undoped stacks' and crystalline oxides' values were calculated beforehand in the DFT code, with the same PAW files. A threshold shift is the vacuum step of a blank, which is the same stack with a layer of HfO₂, less this stack's.", "check_against_measurements": "This method missed its check: for six elements, differences between mean shifts were 0.32 V off, where 0.25 was allowed and predicting no change gives 0.44. That supports a large change's direction, and not its size. The other quantities are unchecked. No measured shift was compared for Ce. No measured shift was compared for W.", "limits": "There is no silicon channel, gate metal or fixed charge, and the layer was put at the interface by hand. The potentials have no explicit long-range electrostatics. PET-MAD's energies favour large dipoles more than r²SCAN's do, so it probably exaggerates differences between layers. The slab's free faces can set its gap. The melt's height is fixed by an assumed volume for each oxide, which the added thickness mostly repeats.", "note": "This is one small glass. Its step scatters from glass to glass by 0.6 to 1.2 V, depending on the layer, so only the mean of many is a prediction. A state's shares are as the DFT code divides it among the atoms, and another division would give other shares.", "zero_of_the_shifts": "The blank only adds HfO₂ to HfO₂, which should shift nothing, yet its vacuum step lies 0.26 ± 0.05 V from that of the stack with no layer, for an unknown cause. So the zero of these shifts is unsure by about that much, and those from the blank were mostly more negative than the measured ones.", "threshold_shift_of_all_cells_V": {"mean": -0.465, "standard_error": 0.059, "cells": 124, "mean_from_the_stack_with_no_layer": -0.196}, "r2SCAN": {"vacuum_step_hafnia_less_silica_eV": -0.814, "slab_gap_eV": 1.055, "highest_filled_state_shares": {"O": 0.95, "Si": 0.0, "Hf": 0.04, "W": 0.0, "Ce": 0.0}, "lowest_empty_state_shares": {"O": 0.04, "Si": 0.0, "Hf": 0.0, "W": 0.01, "Ce": 0.95}, "threshold_shift_V": -0.757, "largest_force_left_eV_per_angstrom": 0.117, "dopants": {"Ce": {"effective_coordination_number": 5.46, "oxygen_bond_angstrom": 2.266, "share_of_its_oxygens_on_Si": 0.14, "share_of_its_oxygens_on_Hf": 0.59}, "W": {"effective_coordination_number": 4.31, "oxygen_bond_angstrom": 1.823, "share_of_its_oxygens_on_Si": 0.06, "share_of_its_oxygens_on_Hf": 0.47}}, "Si_O_Si_bridges": 46, "oxygens_on_one_Si": 4, "O_O_bonds": 0}, "structure_from_the_learned_potentials": {"cell_angstrom": [10.5, 10.5, 30.0], "elements": "O Si Si O O Si Si O O Si O O O O O O Si Si O O O O O Si O O O O O Si O O Si Si Si O O O O O Si O Si O O Si O Si O O O O O O Si Si Si O Si O Si O O O O O Si Si Si O O O O O O O Hf O O Hf Hf O Hf O Hf O O Hf O O O Hf O O Hf O Hf O O Hf O O O O Hf O O O Hf Hf O O O Hf O Hf O Hf O O O Hf O Hf O Hf O O O Hf O O Hf O O Hf O Hf O O O Hf O O O O O O O O O W O O Ce O O W O Ce O W O O O Ce O Ce O O O W", "tags": "0111011010010010000011001111000001011000110100110100011000110100110110001221211212112121121222211112112222122112222121112112211212111221221121221111111111111111111111111111", "positions_angstrom": [[3.617, 1.126, 7.295], [0.056, 1.716, 11.643], [7.858, 0.538, 11.662], [7.938, 0.806, 10.061], [2.63, 7.328, 5.468], [7.074, 5.445, 11.458], [3.043, 1.204, 11.339], [6.095, 4.151, 5.705], [7.28, 6.452, 12.697], [1.507, 3.139, 6.091], [9.418, 0.23, 5.922], [2.161, 8.464, 9.888], [2.141, 4.634, 5.852], [0.182, 6.115, 5.914], [6.027, 2.733, 10.019], [10.441, 2.784, 5.759], [6.279, 2.517, 5.896], [1.749, 6.162, 6.244], [7.219, 9.412, 6.774], [8.988, 1.961, 7.845], [2.03, 7.622, 12.186], [9.367, 0.781, 12.265], [2.459, 2.173, 5.194], [8.832, 9.543, 6.875], [6.249, 4.168, 12.065], [4.531, 8.014, 11.141], [9.925, 7.302, 11.239], [9.086, 7.395, 16.389], [9.32, 8.074, 6.478], [2.61, 7.685, 8.564], [4.846, 8.746, 6.235], [6.202, 2.205, 7.494], [6.778, 5.261, 6.696], [0.825, 6.569, 11.789], [9.443, 6.507, 6.85], [10.415, 1.494, 10.017], [6.814, 1.626, 12.288], [1.699, 2.822, 7.686], [9.465, 6.393, 8.482], [7.808, 2.2, 5.444], [0.487, 4.054, 13.537], [6.12, 6.182, 10.362], [3.26, 8.761, 6.012], [0.758, 5.574, 10.428], [5.09, 1.649, 5.179], [9.194, 1.832, 6.22], [2.917, 1.544, 9.763], [2.984, 8.587, 11.286], [9.324, 9.931, 8.373], [8.476, 5.173, 10.649], [3.969, 6.852, 8.878], [2.619, 8.9, 7.489], [6.53, 4.688, 8.196], [3.929, 1.335, 15.671], [5.797, 2.674, 11.609], [3.077, 2.262, 8.322], [6.088, 8.315, 7.141], [6.265, 6.781, 6.651], [9.71, 6.1, 10.076], [1.596, 1.38, 12.03], [3.602, 1.123, 5.664], [4.258, 2.154, 11.924], [8.343, 5.433, 6.351], [1.749, 6.509, 7.852], [8.921, 0.694, 19.166], [0.774, 5.59, 13.064], [5.746, 3.326, 8.572], [9.203, 0.92, 9.073], [5.206, 7.346, 9.792], [5.972, 8.356, 8.774], [3.092, 10.142, 5.161], [4.138, 3.494, 8.422], [3.923, 2.644, 20.882], [0.136, 7.918, 22.815], [0.185, 9.669, 24.77], [1.051, 1.132, 19.117], [1.551, 9.668, 23.295], [9.276, 2.727, 20.726], [3.694, 8.139, 18.956], [6.8, 2.661, 23.314], [10.387, 7.895, 20.717], [5.389, 0.916, 22.825], [5.279, 0.638, 17.428], [6.474, 2.662, 21.074], [9.392, 4.412, 24.406], [4.596, 9.436, 16.579], [8.244, 9.665, 24.835], [10.445, 4.509, 20.724], [1.382, 4.359, 19.33], [7.911, 4.411, 23.027], [6.452, 4.612, 19.135], [6.8, 6.162, 23.313], [2.987, 9.666, 24.83], [8.246, 6.165, 24.835], [1.551, 2.667, 23.292], [6.481, 9.67, 21.202], [4.954, 7.905, 20.658], [7.17, 9.832, 17.362], [2.111, 2.714, 17.27], [6.803, 9.663, 23.309], [4.03, 3.972, 15.811], [3.996, 4.108, 18.751], [5.43, 2.661, 24.786], [5.384, 4.411, 22.827], [1.55, 6.168, 23.295], [2.666, 7.918, 23.011], [3.796, 0.921, 18.812], [7.914, 7.913, 23.022], [9.39, 7.914, 24.405], [5.1, 4.389, 20.675], [8.913, 7.885, 19.201], [5.386, 7.907, 22.826], [8.244, 2.661, 24.839], [9.392, 0.914, 24.404], [5.431, 6.16, 24.786], [2.391, 9.663, 19.305], [0.134, 4.416, 22.814], [5.083, 0.933, 20.779], [9.216, 9.628, 21.038], [9.93, 4.098, 14.727], [0.187, 2.667, 24.771], [2.486, 2.7, 19.426], [7.449, 4.815, 16.727], [4.133, 4.415, 24.407], [5.429, 9.664, 24.776], [5.56, 4.395, 17.238], [3.926, 9.744, 20.837], [2.668, 0.915, 23.009], [0.929, 5.629, 17.145], [4.133, 7.914, 24.407], [6.463, 6.1, 21.226], [6.422, 7.847, 19.301], [10.304, 0.916, 20.743], [2.664, 4.42, 23.011], [0.186, 6.165, 24.772], [7.728, 9.548, 19.585], [0.139, 0.921, 22.813], [4.134, 0.914, 24.406], [1.144, 8.022, 19.127], [1.274, 2.621, 21.179], [7.917, 0.914, 23.019], [7.762, 6.238, 19.672], [2.988, 2.666, 24.822], [2.987, 6.168, 24.827], [2.583, 7.561, 16.365], [6.094, 2.421, 17.18], [9.622, 10.201, 16.534], [3.978, 6.108, 20.571], [8.219, 9.362, 14.388], [1.692, 10.152, 17.389], [1.933, 3.431, 14.105], [4.267, 7.754, 16.024], [1.192, 6.217, 21.142], [7.205, 9.588, 11.896], [9.607, 4.976, 16.656], [10.411, 3.211, 12.261], [3.313, 10.122, 11.663], [0.381, 0.887, 17.003], [1.06, 1.385, 15.437], [6.471, 8.249, 13.328], [1.258, 9.742, 21.067], [2.793, 2.69, 15.618], [9.103, 4.729, 19.019], [9.811, 2.417, 17.405], [9.179, 6.179, 21.09], [2.45, 6.249, 18.653], [4.824, 6.311, 17.019], [7.962, 2.625, 18.985], [6.569, 7.931, 15.613], [4.378, 7.704, 14.231], [6.327, 0.712, 19.198], [8.132, 8.834, 16.084]]}, "structure_after_r2SCAN": {"cell_angstrom": [10.5, 10.5, 30.0], "elements": "O Si Si O O Si Si O O Si O O O O O O Si Si O O O O O Si O O O O O Si O O Si Si Si O O O O O Si O Si O O Si O Si O O O O O O Si Si Si O Si O Si O O O O O Si Si Si O O O O O O O Hf O O Hf Hf O Hf O Hf O O Hf O O O Hf O O Hf O Hf O O Hf O O O O Hf O O O Hf Hf O O O Hf O Hf O Hf O O O Hf O Hf O Hf O O O Hf O O Hf O O Hf O Hf O O O Hf O O O O O O O O O W O O Ce O O W O Ce O W O O O Ce O Ce O O O W", "tags": "0111011010010010000011001111000001011000110100110100011000110100110110001221211212112121121222211112112222122112222121112112211212111221221121221111111111111111111111111111", "positions_angstrom": [[3.617, 1.126, 7.295], [-0.011, 1.811, 11.641], [7.839, 0.546, 11.656], [7.91, 0.799, 10.051], [2.63, 7.328, 5.468], [7.028, 5.499, 11.516], [2.988, 1.269, 11.342], [6.095, 4.151, 5.705], [7.183, 6.494, 12.777], [1.507, 3.139, 6.091], [9.418, 0.23, 5.922], [2.154, 8.48, 9.876], [2.141, 4.634, 5.852], [0.182, 6.115, 5.914], [6.029, 2.753, 10.024], [10.441, 2.784, 5.759], [6.279, 2.517, 5.896], [1.749, 6.162, 6.244], [7.219, 9.412, 6.774], [8.988, 1.961, 7.845], [1.968, 7.672, 12.181], [9.342, 0.813, 12.255], [2.459, 2.173, 5.194], [8.832, 9.543, 6.875], [6.235, 4.182, 12.082], [4.487, 8.096, 11.122], [9.862, 7.44, 11.152], [8.701, 7.678, 16.514], [9.32, 8.074, 6.478], [2.61, 7.685, 8.564], [4.846, 8.746, 6.235], [6.202, 2.205, 7.494], [6.778, 5.261, 6.696], [0.717, 6.692, 11.779], [9.443, 6.507, 6.85], [10.37, 1.546, 10.02], [6.78, 1.623, 12.276], [1.699, 2.822, 7.686], [9.465, 6.393, 8.482], [7.808, 2.2, 5.444], [0.2, 4.218, 13.516], [6.065, 6.218, 10.418], [3.26, 8.761, 6.012], [0.701, 5.654, 10.458], [5.09, 1.649, 5.179], [9.194, 1.832, 6.22], [2.901, 1.542, 9.754], [2.933, 8.639, 11.292], [9.324, 9.931, 8.373], [8.431, 5.266, 10.697], [3.969, 6.852, 8.878], [2.619, 8.9, 7.489], [6.53, 4.688, 8.196], [3.521, 1.642, 15.675], [5.776, 2.692, 11.61], [3.077, 2.262, 8.322], [6.088, 8.315, 7.141], [6.265, 6.781, 6.651], [9.66, 6.165, 10.077], [1.549, 1.552, 12.016], [3.602, 1.123, 5.664], [4.233, 2.186, 11.915], [8.343, 5.433, 6.351], [1.749, 6.509, 7.852], [8.402, 1.053, 19.196], [0.483, 5.756, 13.058], [5.746, 3.326, 8.572], [9.185, 0.921, 9.076], [5.182, 7.381, 9.805], [5.972, 8.356, 8.774], [3.092, 10.142, 5.161], [4.138, 3.494, 8.422], [3.362, 3.005, 20.899], [-0.487, 8.282, 22.819], [-0.438, 10.033, 24.774], [0.555, 1.458, 19.123], [0.927, 10.031, 23.299], [8.718, 3.094, 20.723], [3.194, 8.505, 18.93], [6.176, 3.024, 23.317], [9.848, 8.256, 20.714], [4.765, 1.279, 22.829], [4.795, 0.962, 17.449], [5.91, 3.018, 21.04], [8.768, 4.775, 24.409], [4.244, 9.755, 16.514], [7.62, 10.029, 24.839], [9.907, 4.869, 20.714], [0.87, 4.717, 19.332], [7.288, 4.774, 23.03], [5.951, 4.966, 19.131], [6.176, 6.525, 23.317], [2.363, 10.029, 24.833], [7.622, 6.528, 24.839], [0.927, 3.03, 23.296], [5.897, 10.034, 21.209], [4.411, 8.26, 20.658], [6.757, 10.134, 17.37], [1.62, 2.98, 17.282], [6.179, 10.026, 23.313], [3.538, 4.293, 15.88], [3.495, 4.458, 18.747], [4.806, 3.024, 24.79], [4.761, 4.774, 22.831], [0.926, 6.531, 23.299], [2.042, 8.281, 23.015], [3.317, 1.276, 18.827], [7.291, 8.276, 23.026], [8.766, 8.277, 24.409], [4.552, 4.747, 20.665], [8.393, 8.251, 19.205], [4.762, 8.27, 22.83], [7.621, 3.024, 24.842], [8.768, 1.278, 24.408], [4.807, 6.523, 24.79], [1.873, 9.999, 19.323], [-0.489, 4.78, 22.817], [4.529, 1.282, 20.77], [8.652, 9.98, 21.068], [9.673, 4.272, 14.731], [-0.437, 3.03, 24.774], [1.959, 3.059, 19.433], [7.001, 5.085, 16.71], [3.509, 4.778, 24.411], [4.806, 10.027, 24.78], [5.105, 4.744, 17.242], [3.356, 10.098, 20.849], [2.045, 1.279, 23.013], [0.539, 5.971, 17.093], [3.51, 8.277, 24.411], [5.894, 6.454, 21.211], [5.9, 8.212, 19.329], [9.762, 1.266, 20.746], [2.041, 4.783, 23.015], [-0.438, 6.528, 24.775], [7.2, 9.904, 19.621], [-0.484, 1.284, 22.817], [3.511, 1.277, 24.41], [0.64, 8.372, 19.128], [0.696, 2.979, 21.168], [7.293, 1.277, 23.022], [7.238, 6.597, 19.668], [2.364, 3.03, 24.826], [2.364, 6.532, 24.83], [2.253, 7.904, 16.158], [5.615, 2.756, 17.259], [9.24, 10.512, 16.623], [3.425, 6.464, 20.532], [7.971, 9.606, 14.448], [1.313, 10.533, 17.377], [1.678, 3.636, 14.023], [3.948, 8.083, 15.92], [0.622, 6.577, 21.14], [7.202, 9.585, 11.899], [9.196, 5.211, 16.648], [10.217, 3.299, 12.246], [3.192, 10.179, 11.688], [-0.013, 1.259, 17.021], [0.628, 1.723, 15.415], [6.366, 8.339, 13.369], [0.682, 10.096, 21.067], [2.361, 2.97, 15.631], [8.609, 5.091, 18.998], [9.363, 2.742, 17.407], [8.614, 6.53, 21.09], [1.958, 6.598, 18.624], [4.456, 6.679, 16.998], [7.418, 2.972, 19.016], [6.261, 8.21, 15.616], [4.192, 8.009, 14.125], [5.82, 1.027, 19.203], [7.814, 9.154, 16.172]]}, "run_times": ["melt and quench of 2 cells with the learned potential PET-MAD, 64 runs (172 atoms): 3,196 to 5,453 s each on 4 vCPUs (AMD EPYC).", "r²SCAN relaxation, 128 runs (172 atoms): 432 to 8,788 s each on 16 vCPUs (AMD EPYC, Intel Xeon).", "HSE06 single point, 4 runs (172 atoms): 599 to 1,943 s each on 16 vCPUs (AMD EPYC, Intel Xeon)."]}